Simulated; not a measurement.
{"formula": "ScFe4B2", "space_group": "Cmmm", "property": "relaxed structure and formation energy", "method": {"name": "r²SCAN", "program": "dft", "known_error": "On magnetic metals in our tests, it missed measured formation enthalpies by 0.08 eV per atom and volumes by 2% on average. Its competing phases and elements may have used any of our builds. Put on one zero, their energies agreed within 0.13 meV per atom in nine of ten, but about one magnetic run in fifty ended in another state."}, "notes": ["A learned potential took the relaxation's first steps, and DFT finished it. No distortion of lower symmetry was looked for, except any that an order of spins or orbitals brings, so the crystal may be unstable against one.", "The hull is built from a list of measured and predicted phases of these elements, in the same method. Most of those were relaxed by a learned potential and then loosely by DFT, which in a few left the potential's cell as it was.", "In our tests the cohesive energies of 22 transition metals missed by 0.4 eV per atom on average, and a compound carries its elements' errors in proportion.", "The states at the Fermi level are averaged over about 0.1 eV.", "A label such as Fe1 counts that element's sites, in the structure's order.", "The formation energy is relative to hcp Sc (ferromagnetic in r²SCAN, unlike the real metal; the moments lower that metal by about 40 meV per Sc atom), ferromagnetic bcc Fe and α-rhombohedral B.", "Our list of phases has no other structure of this formula, so none was compared.", "r²SCAN puts the magnetic metals Cr, Fe and Co too low in energy beside many of their compounds, so one that has been made can seem unstable, most of all where that element is among its competing phases. In our tests, the formation energies of CoSb, Co₂P, Zr₂Co, HfCo₂, FeGe, FeSi and Cr₃Si lay about 0.1 to 0.2 eV per atom above measured ones, but those of Pt's alloys with Cr or Fe (CrPt₃, FePt, FePt₃ and Fe₃Pt) lay about as far below.", "r²SCAN can give a metal moments that are too large, or that the real one lacks, and can choose the wrong order."], "structure": {"cell": {"a": 3.617, "b": 13.267, "c": 3.151}, "sites": [["Sc", "2a", 0, 0, 0], ["Fe", "4i", 0, 0.3265, 0], ["Fe", "4j", 0, 0.1735, 0.5], ["B", "4j", 0, 0.4329, 0.5]], "relaxed_in": "r²SCAN", "before_relaxation": {"source": "a calculated one from the Alexandria database", "space_group": "Cmmm", "cell": {"a": 3.441, "b": 12.106, "c": 3.432}, "sites": [["Sc", "2a", 0, 0, 0], ["Fe", "4i", 0, 0.315, 0], ["Fe", "4j", 0, 0.1813, 0.5], ["B", "4j", 0, 0.4237, 0.5]]}}, "values": {"formation_energy_eV_per_atom": -0.288, "energy_above_hull_meV_per_atom": 99, "cohesive_energy_eV_per_atom": 5.3, "band_gap_eV": 0.0, "states_at_fermi_level_per_eV_per_atom": 0.5, "unenhanced_sommerfeld_coefficient_mJ_per_K2_per_mol_of_atoms": 1.17, "density_g_per_cm3": 6.37, "volume_Å3_per_atom": 10.8, "magnetic_order": "ferromagnetic", "kind_of_order_is_decided_in_this_method": true, "net_moment_μB_per_formula_unit": 8.5, "dimensions_of_bonding": 3, "is_polar": false, "nearest_neighbours_Å": {"B–B": 1.78, "Fe–B": 2.12, "Sc–B": 2.56}, "neighbours": {"Sc": "8 B at 2.56 Å, 8 Fe (4 at 2.79 and 4 at 2.93 Å) and 4 Sc (2 at 3.15 and 2 at 3.62 Å)", "Fe1": "2 B at 2.12 Å (96° apart), 8 Fe (4 at 2.40, 2 at 2.57 and 2 at 2.72 Å) and 2 Sc at 2.93 Å", "Fe2": "2 B at 2.29 Å, 8 Fe (4 at 2.40, 2 at 2.57 and 2 at 2.72 Å) and 2 Sc at 2.79 Å", "B": "1 B at 1.78 Å, 4 Fe (2 at 2.12 and 2 at 2.29 Å) and 4 Sc at 2.56 Å"}, "lowest_mixture_of_other_formulas": [{"formula": "Fe", "share_of_atoms": 0.571}, {"formula": "ScB2", "space_group": "P6/mmm", "share_of_atoms": 0.429, "formation_energy_eV_per_atom": -0.903, "structure_is_from": "the Materials Project"}], "energy_above_that_mixture_meV_per_atom": 99}, "run_times": {"relaxation_and_ground_state": ["The learned potential PET-OMat, first guess at the structure, which DFT may not use (7 atoms): 10 s on 4 vCPUs (AMD EPYC).", "r²SCAN single point, 18 runs (7 atoms): from 8 s (128 k-points, spin-polarised) to 31 s (672 k-points, spin-polarised, light settings) on 4 vCPUs (AMD EPYC), summing to 5.0 min.", "r²SCAN single point, 26 runs (spin-polarised): from 7 s (14 atoms, 288 k-points, light settings) to 26 s (14 atoms, 378 k-points, light settings) on 16 vCPUs (AMD EPYC), summing to 6.2 min.", "r²SCAN relaxation, 9 runs (spin-polarised): from 9 s (7 atoms, 480 k-points, 6 steps) to 68 s (14 atoms, 252 k-points, 10 steps) on 16 vCPUs (AMD EPYC), summing to 4.4 min.", "r²SCAN single point (7 atoms, 576 k-points, spin-polarised, light settings): 5.3 min on 4 vCPUs (AMD EPYC).", "r²SCAN single point with band energies (7 atoms, 1,152 k-points, bands at 448 k-points, spin-polarised): 16 s on 16 vCPUs (AMD EPYC).", "Together these used 3.6 vCPU-hours."]}}